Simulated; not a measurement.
{"formula": "CuInCr4Se8", "space_group": "F-43m", "property": "Bader charges", "method": {"name": "r²SCAN, with Bader's analysis of the density", "program": "our DFT code", "known_error": "In our tests on over 100 crystals, our DFT code's and VASP's mean charges of an element differed by 0.01 e in the median, and by about 0.3 e at most, in perchlorates, where our DFT code's match a calculation with all the electrons."}, "notes": ["A Bader charge is not an oxidation state: in a salt it's usually smaller, and in an alloy it also counts how the atoms share the space.", "Our own script averages the atoms' charges, and gives any maximum of the density on a bond between two like atoms of a non-metal or metalloid to those atoms.", "The remaining notes are on the crystal's structure and ground state.", "r²SCAN can choose the wrong magnetic order, or give one to a crystal that really has none."], "caution": "The crystal's structure or ground state is in some doubt; see the notes after the results.", "structure": {"cell": {"a": 10.637}, "sites": [["Cu", "4a", 0, 0, 0], ["In", "4c", 0.25, 0.25, 0.25], ["Cr", "16e", 0.6295, 0.6295, 0.6295], ["Se", "16e", 0.3892, 0.3892, 0.3892], ["Se", "16e", 0.8667, 0.8667, 0.8667]], "relaxed_in": "r²SCAN", "starting_structure": "a calculated one from the Materials Project"}, "values": {"mean_charges_e": {"Cu": 0.48, "In": 1.16, "Cr": 1.27, "Se": -0.84}, "mean_basin_volumes_Å3": {"Cu": 16.2, "In": 20.5, "Cr": 10.8, "Se": 27.6}}, "ground_state": {"method": "r²SCAN", "program": "our DFT code", "energy_above_hull_meV_per_atom": 0, "magnetic_order": "ferromagnetic"}, "notes_on_the_results": {"notes": ["The remaining notes are on the crystal's structure and ground state.", "The gap depends on the magnetic order: on the k-points of the final runs in r²SCAN, an order with opposed spins at +7.5 meV per Cr has a gap about 0.6 eV wider than the given order's.", "Calculated moments can open a gap as narrow as this crystal's in one that is really a metal, as r²SCAN's do in TaSe₂, though a real gap may also be wider."]}, "run_times": {"this_property": ["Our DFT code, r²SCAN single point with Bader charges (14 atoms, 128 k-points, spin-polarised): 65 s on 4 vCPUs (AMD EPYC)."]}}